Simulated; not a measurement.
{"formula": "Cs2U2O5F2", "space_group": "C2/m", "property": "band gap", "method": {"name": "HSE06, without phonons or spin–orbit coupling", "program": "dft", "known_error": "We have no test on such magnets, and in our tests on four magnetic dioxides of actinides HSE06 missed the measured gap by 0.3 eV on average."}, "notes": ["Spin–orbit coupling, which is left out, splits a partly filled f shell, and may change this gap markedly.", "Coordinates of k are in the reciprocal axes of the conventional cell.", "The remaining notes are on the crystal's structure and ground state.", "The ground state's moments on uranium are the spins alone, without the orbital moments that spin–orbit coupling brings. The real moments on uranium, and their order, may be quite different, or they may vanish.", "r²SCAN+U can choose the wrong magnetic order, or give one to a crystal that really has none."], "structure": {"cell": {"a": 14.408, "b": 4.343, "c": 7.826, "beta": 112.85}, "sites": [["Cs", "4i", 0.3951, 0, 0.5835], ["U", "4i", 0.1502, 0, 0.0051], ["O", "2a", 0, 0, 0], ["O", "4i", 0.2026, 0, 0.2686], ["O", "4i", 0.3118, 0, 0.0068], ["F", "4i", 0.0823, 0, 0.7034]], "relaxed_in": "r²SCAN+U (U = 1 eV on uranium)", "starting_structure": "a calculated one, made by putting other elements into a structure from the Materials Project or the Crystallography Open Database and relaxing it with the learned potential PET-OMat"}, "values": {"band_gap_eV": 3.21, "gap_type": "indirect", "valence_top_at": "zone-boundary point k = (0.5, 0.5, −0.5)", "conduction_bottom_at": "zone-boundary point k = (0, 0, 0.5)", "least_direct_gap_eV": 3.31, "least_direct_gap_at": "zone-boundary point k = (0, 0, 0.5)", "band_gap_with_spin_orbit_eV": null, "sizes_of_the_largest_moments_within_atomic_spheres_μB": {"U": 0.8}}, "ground_state": {"method": "r²SCAN+U", "program": "dft", "energy_above_hull_meV_per_atom": 37, "band_gap_eV": 1.89, "band_gap_with_spin_orbit_eV": 1.55, "magnetic_order": "antiferromagnetic"}, "notes_on_the_results": {"notes": ["HSE06 with spin–orbit coupling isn't set up here for magnets. The change that the coupling makes in r²SCAN+U would leave a gap of 2.87 eV, but what it does to this partly filled shell there needn't hold in HSE06."]}, "run_times": {"this_property": ["HSE06 single point with band energies, 2 runs (11 atoms, 36 k-points, bands at 3 k-points, spin-polarised): 2.8 to 6.0 min each on 16 vCPUs (Intel Xeon).", "PBEsol+U single point, 2 runs (11 atoms, 16 k-points, spin-polarised): 40 to 50 s each on 4 vCPUs (Intel Xeon).", "PBEsol+U search for the lowest filling of the orbitals (11 atoms, 16 k-points, spin-polarised, light settings): 27 s on 4 vCPUs (Intel Xeon).", "Together these used 2.5 vCPU-hours."]}}